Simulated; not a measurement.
{"formula": "OsNF3", "space_group": "Cmcm", "property": "refractive index and optical absorption", "method": {"name": "r²SCAN+rVV10 by independent particles, moved to HSE06's gap, without excitons, local fields, phonons or spin–orbit coupling", "program": "dft", "known_error": "Our tests don't cover a spectrum that fails its checks."}, "notes": ["The remaining notes are on the crystal's structure and ground state.", "r²SCAN+rVV10 can choose the wrong magnetic order, or give one to a crystal that really has none."], "caution": "Some of these results are doubtful; see the notes after them.", "values": {"refractive_index_at_589_nm": null, "onset_of_direct_absorption_at_1_per_μm_eV": null}, "structure": {"cell": {"a": 8.066, "b": 5.431, "c": 5.344}, "sites": [["Os", "4c", 0, 0.2126, 0.25], ["N", "4a", 0, 0, 0], ["F", "4b", 0, 0.5, 0], ["F", "8g", 0.2309, 0.2683, 0.25]], "relaxed_in": "r²SCAN+rVV10", "starting_structure": "a guess, made by putting other elements into another crystal's structure, and relaxing or resizing it with learned potentials"}, "ground_state": {"method": "r²SCAN+rVV10", "program": "dft", "energy_above_hull_meV_per_atom": 21, "magnetic_order": "antiferromagnetic", "kind_of_order_is_decided_in_this_method": false}, "notes_on_the_results": {"notes": ["The unshifted direct gap is under 0.15 eV. The dipoles grow as one over that gap, and a shift doesn't shrink them, so the absorption near the edge can be far too high. So none of the figures in these notes is given as a value.", "Optical spectrum by independent particles, in the DFT code with r²SCAN+rVV10, without excitons, local fields, phonons or spin–orbit coupling. Every transition is moved up by 0.98 eV, which makes the least direct gap 1.10 eV, as in HSE06. That is also its band gap.", "The transition across r²SCAN+rVV10's least direct gap is weak: its Kane energy 2|p|²/m is 0.02 eV, as a mean over polarisations (0.00 along a, 0.00 along b and 0.06 along c). The first one at that point whose mean Kane energy is 1 eV or more lies 0.28 eV higher.", "Averaged over polarisations, absorption reaches 1 per μm (10⁴ cm⁻¹) at 1.10 eV, which is at the band gap of 1.10 eV, and 10 per μm at 1.35 eV. At 589 nm (2.10 eV) it is 58 per μm.", "Some polarisation reaches 1 per μm at 1.10 eV, and at 1.35 eV all of them do, a spread of 0.24 eV. By axis, it is first reached at 1.11 eV along a, 1.11 eV along b and 1.10 eV along c.", "Up to 8 eV, the mean ε₂, smoothed by 0.1 eV, has peaks of 86 at 1.5 eV, 16 at 3.8 eV and 5.0 at 6.6 eV.", "With the ions held, the mean permittivity is 18.74 in the static limit, for a long-wave index of 4.33 and a birefringence of 4.609. At 589 nm the mean refractive index is 0.40 (2.08 along a, 2.69 along b and 0.55 along c), with a birefringence of 2.148. That photon's energy lies above the direct gap, so the index there is the real part of a complex one, and can change fast with the wavelength. The mean index doesn't rise from 656 nm to 486, where it is 0.71 and 0.70, so it has no Abbe number.", "Sunlight (AM1.5G) offers 44.2 mA/cm² above the band gap of 1.10 eV, of which a film 500 nm thick on a mirror, with no reflection at its front, absorbs 43.8. With only the radiative loss of a perfect absorber with that gap, the film's efficiency would be 32.7%.", "The shift exceeds the gap that it corrects, so the strength of the absorption near the edge is uncertain. In a magnet one shift for all transitions is crude, and those within an ion's own shell, which colour many such crystals, are missing. Its magnetic order, with its orbitals, has less symmetry than the given structure, and so adds to any difference between polarisations. Domains, or warmth, would average that part out. Local fields would lower the index and the absorption most for light polarised perpendicular to its layers. If p, d or f levels of Os form a band edge, spin–orbit coupling mixes them, which can brighten a weak or forbidden transition, though not one that parity forbids, and can shrink the spread between polarisations.", "The order of its spins splits polarisations that the given structure makes alike, so the spread of the onsets is unsure, and the birefringence may owe something to that order.", "The remaining notes are on the crystal's structure and ground state.", "The magnetic order is undecided, since the lowest states are too close to rank with confidence.", "In its magnetic order, a distortion shifts atoms by up to 0.02 Å, which is averaged out in the structure that is given.", "In r²SCAN+rVV10, a gap as narrow as this crystal's is often half the real one, or less.", "Spin–orbit coupling takes the ground state's largest spin moment from 0.28 to 0.16 μB."]}, "run_times": {"this_property": ["HSE06 single point with band energies (20 atoms, 40 k-points, bands at 6 k-points, spin-polarised): 92 s on 16 vCPUs (Intel Xeon).", "r²SCAN+rVV10 single point with independent-particle optics (20 atoms, 360 k-points, 158 bands, k·p interpolation between the k-points, spin-polarised): 6.1 min on 16 vCPUs (Intel Xeon).", "r²SCAN+rVV10 single point with independent-particle optics (20 atoms, 360 k-points, 1 k-point for the optics, 43 empty bands, spin-polarised): 2.5 min on 16 vCPUs (Intel Xeon).", "Together these used 2.7 vCPU-hours."]}}